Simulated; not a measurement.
{"formula": "SrO2", "space_group": "Pnma", "property": "vacancy", "of": {"defect": "O vacancy", "site": ["O", "4c", 0.3798, 0.25, 0.9135], "charge": 0}, "method": {"name": "r²SCAN supercell, relaxed in a fixed cell", "program": "dft", "known_error": "In 25 pure metals the vacancy's energy was 0.3 eV from the measured one on average and up to 1.1 eV off, and O's in twelve oxides 0.8 eV and up to 1.9; no alloy or metallic compound was checked, and of magnetic compounds only two oxides, whose O vacancies were 0.3 and 0.9 eV too high."}, "notes": ["It is in a supercell of 72 atoms that repeats every 10.7 Å.", "In the compound the chemical potential of O is at most its element's, and wherever it is lower, the vacancy costs less by as much.", "Only the neutral defect was calculated, though in a crystal with a gap a charged one may cost less.", "An element's sites are numbered in the order in which the structure lists them.", "The remaining notes are on the crystal's structure and ground state.", "The crystal's structure is within 0.1 Å of space group Immm.", "The gap in r²SCAN is typically 20 to 30% too narrow, by our tests."], "caution": "The crystal's structure or ground state is in some doubt; see the notes after the results.", "structure": {"cell": {"a": 8.462, "b": 4.896, "c": 4.402}, "sites": [["Sr", "4c", 0.125, 0.25, 0.2427], ["O", "4c", 0.3705, 0.25, 0.574], ["O", "4c", 0.3798, 0.25, 0.9135]], "relaxed_in": "r²SCAN", "starting_structure": "a calculated one from the Materials Project"}, "values": {"formation_energy_with_its_atom_put_in_its_element_eV": 0.77, "the_same_with_no_atom_moved_eV": 1.33, "element_as": "O₂ molecules", "change_of_net_moment_muB": 0.0}, "ground_state": {"method": "r²SCAN", "program": "dft", "energy_above_hull_meV_per_atom": 23, "magnetic_order": "none"}, "notes_on_the_results": {"notes": ["Of the sites that DFT relaxed, the cheapest is O2.", "Relaxing moves the nearest atom, O, by 0.26 Å inwards.", "The crystal's gap in r²SCAN is 2.74 eV, and the vacancy leaves no level deep in it, and no free electrons or holes.", "A learned potential (PET-OMat) gave DFT its first guesses, and found no other low minimum by pushing the atoms around this vacancy. Also relaxed: O1, at the same energy (its largest move is O's 0.21 Å).", "The remaining notes are on the crystal's structure and ground state.", "The crystal's relaxation moved far from the starting structure.", "The crystal lies 23 meV per atom above another structure of this formula, one from OQMD in space group C2/c.", "Another structure of this formula, a measured one (COD 1010114) in space group I4/mmm, lies 13 meV per atom below the crystal."]}, "run_times": {"this_property": ["The learned potential PET-OMat, relaxations of a supercell with a vacancy (71 atoms, 2 defect positions): 37 s on 16 vCPUs (AMD EPYC).", "r²SCAN relaxation in a fixed cell, 3 runs (9 k-points): from 43 s (71 atoms, 5 steps) to 57 s (71 atoms, 7 steps) on 16 vCPUs (AMD EPYC), summing to 2.5 min.", "r²SCAN single point, 8 runs (71 atoms): from 26 s (9 k-points) to 52 s (9 k-points, spin-polarised) on 16 vCPUs (AMD EPYC), summing to 5.4 min.", "r²SCAN single point, 2 runs (12 atoms): 9 s (54 k-points) and 19 s (96 k-points) on 4 vCPUs (AMD EPYC).", "Together these used 2.3 vCPU-hours.", "Its runs, timed or not, include those on the perfect crystal, but not any shared ones behind its element's energy."]}}